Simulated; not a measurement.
{"subject": "Si₃Ge with N on 1.56% of the Ge sites (1.9×10²⁰ cm⁻³)", "series": ["Dopants on 1.56% of the Ge sites of Si₃Ge (1.9×10²⁰ cm⁻³)", "N on Ge in Si₃Ge"], "host": {"name": "Si₃Ge", "space_group": "P-4m2", "conventional_vectors_ang": {"a": [0.0, -3.886, 0.0], "b": [3.886, 0.0, 0.0], "c": [0.0, 0.0, 5.493]}, "about": "Its lattice was relaxed beforehand in our DFT code, with r²SCAN. It's an ordered model of an alloy whose real crystals are usually disordered.", "conduction_edge_at": "M", "valence_edge_at": "Γ"}, "cell": {"about": "One neutral dopant in a periodic cell with the undoped lattice, so the dopants form an ordered array, all of them substitutional, with no pairs, clusters or compensating defects. It doesn't show whether so much can be dissolved, or how much of it would be active in a real sample. In particular, one neutral dopant can't form a negative DX centre by taking another's electron.", "formula": "Ge63Si192N", "nearest_dopants_apart_ang": 19.0, "vectors_ang": [[0.0, 15.542, 10.985], [15.542, 0.0, -10.985], [0.0, 15.542, -10.985]]}, "structure": {"method": "r²SCAN in VASP 6.6.1 (our patched build), on a k-mesh of 2×2×2, shifted off Γ, with our own optimiser. PBEsol first relaxed 6 starts with no symmetry in a cell of 64 atoms: the dopant on its site, with its neighbours moved out or in, with a bond broken in either of two ways, and shaken. r²SCAN then relaxed the lowest few there, each with the symmetry that it nearly had, and the best once more with no symmetry and a bond stretched. The lowest, and up to three others that might be lower at this concentration, were then relaxed in this cell. A form with less symmetry is taken only if it's lower by about 0.03 eV. In r²SCAN, a dopant whose valence differs from the replaced atom's began with a moment, and unless one is given lost it, or was lower without it. A hybrid's own relaxation, which wasn't run, might trap a carrier that this leaves free.", "site": "Ge site, beside 4 Si", "point_group": "m", "keeps_the_site's_symmetry": false, "dopant's_move_ang": 0.6, "bonds_ang": ["Si 1.842", "Si 1.842", "Si 1.847", "Si 3.146"], "moment_bohr_magnetons": 1.0, "the_replaced_atom's_bonds_ang": ["Si 2.396", "Si 2.396", "Si 2.396", "Si 2.396"], "atoms_near_the_dopant_ang": ["N 0.000 0.000 0.000", "Si -1.578 -0.333 -0.890", "Si 1.578 -0.333 -0.890", "Si 0.000 1.220 1.386", "Si 0.000 -2.533 1.865", "Si -1.908 1.488 -2.377", "Si 1.908 1.488 -2.377", "Ge 0.000 3.383 0.327", "Si -1.837 -2.329 -2.275", "Si 1.837 -2.329 -2.275", "Ge 3.702 -0.465 0.364", "Ge -3.702 -0.465 0.364", "Si 1.869 1.367 2.959", "Si -1.869 1.367 2.959", "Si 0.000 1.504 -3.754", "Si -1.939 3.443 -1.068", "Si 1.939 3.443 -1.068"], "other_forms": [{"energy_over_it_eV": 0.3, "site": "Ge site, beside 4 Si", "point_group": "-42m", "keeps_the_site's_symmetry": true, "dopant's_move_ang": 0.0, "bonds_ang": ["Si 2.034", "Si 2.034", "Si 2.034", "Si 2.034"]}], "notes": ["Another site or form lies close, and the other methods might prefer it."]}, "lattice_strain": {"method": "r²SCAN in VASP 6.6.1 (our patched build): the doped cell's stress, less the undoped cell's and corrected for the plane waves' cutoff and the forces left on its atoms, over the host's stiffness. This is the strain that would free the cell, to first order, averaged over the dopant's orientations. It includes the free carriers' own effect. The bands below are at the undoped lattice, and the gap's further change is the undoped host's under this strain, in r²SCAN.", "known_error": "Against measured lattices, for 17 dopants in Si, Ge, diamond, GaAs, GaSb and two oxides, the median error in the strain over the dopants' density was 0.25 Å³, or 9%, with every sign right, which passed our check. In those oxides, Nb's in SrTiO₃ was 1% too large, and Sn's in In₂O₃ 37% too small. It has no layered host.", "mean_linear_strain_percent": -0.133, "by_axis_percent": {"across c": -0.138, "along c": -0.122}, "linear_strain_over_the_dopants'_density_ang3": -7.04, "gap's_further_change_eV": -0.009}, "bands": {"method": "Each method is a self-consistent run in VASP 6.6.1 (our patched build) on the structure above, with a Gaussian smearing of 0.08 eV and no spin–orbit coupling. Our own script unfolds its orbitals by projecting them on the host's Bloch states. A doped cell's band edge is where most of the weight of the host's edge state has gone, so the dopant's own states may lie in the gap beyond it. Where the dopant splits degenerate states, an edge or valley is the mean of those that fold onto one k-point of the cell. Changes are from the same cell with no dopant, and an edge's own shift is against the mean potential at the cores of the host's atoms beyond the dopant's neighbours. A share on an atom is that of the weight within all the atoms' spheres. Carriers count as free where over half of their orbital (or 35%, if that gives a whole number of them) lies on the host's few states nearest the edge, or nearly all on its nearest dozen, and the edge itself holds some. Two filled orbitals that share one such state evenly count as one. The plane waves reach 430 eV, with the PAW files Ge_GW, N_GW and Si_GW.", "known_error": "Which of a dopant's carriers are bound, and its own levels, weren't checked against measurements, and one dopant in a cell can't be a mixture of charge states. Mo on 6.25% of In₂O₃'s In sites has no free electrons here in HSE06, though measured Mo-doped films have 2 to 5×10²⁰ cm⁻³. In our tests on F in ZnO and Al in Si, a cutoff of 620 eV with finer grids moved the meta-GGAs' change of gap, Fermi level and mass by at most 1%. For Al in 54 atoms of Si, a finer k-mesh moved HSE06's by 3%, 1% and under 1%. The array's shape matters. For 147 dopants in two shapes of cell, scaled to one concentration, r²SCAN's change of gap differed by a median of 0.012 eV (28% of it), and for one in ten by over 0.04 eV, or more than its own size.", "r²SCAN, a meta-GGA": {"k_mesh": "2×2×2, shifted off Γ", "spin": "It was started with a moment, and the array's moments are all parallel. An edge's level is the two spins' mean.", "outcome": "It gives no free carriers.", "moment_bohr_magnetons": {"cell": 1.0, "in_the_dopant's_sphere": 0.05, "in_its_neighbours'": 0.23}, "undoped_gap_eV": 0.553, "gap_change_eV": -0.003, "conduction_edge": {"shift_eV": -0.011, "weight_kept_percent": 77, "on_the_dopant_percent": 1.9, "split_in_the_minority_spin_between": [{"shift_eV": -0.053, "weight_percent": 77}, {"shift_eV": 0.18, "weight_percent": 19}], "minority_spin_over_majority_eV": -0.084}, "valence_edge": {"shift_eV": -0.008, "weight_kept_percent": 94, "on_the_dopant_percent": 0.5, "split_in_the_majority_spin_between": [{"shift_eV": -0.025, "weight_percent": 56}, {"shift_eV": 0.03, "weight_percent": 37}], "minority_spin_over_majority_eV": -0.01}, "gap_between_the_cell's_filled_and_empty_bands_at_the_k_points_run_eV": 0.469, "next_valleys": [{"band": "conduction", "at": "0.33 of the way from Γ to Z", "from_the_edge_when_undoped_eV": 0.189, "change_eV": null}], "notes": ["The cell's own gap is narrower than that between these edges, since other states lie between them."]}, "TASK, a meta-GGA made for band gaps": {"k_mesh": "2×2×2, shifted off Γ", "spin": "It was started with a moment, and the array's moments are all parallel. An edge's level is the two spins' mean.", "outcome": "It gives no free carriers.", "moment_bohr_magnetons": {"cell": 1.0, "in_the_dopant's_sphere": 0.05, "in_its_neighbours'": 0.28}, "undoped_gap_eV": 0.756, "gap_change_eV": -0.002, "conduction_edge": {"shift_eV": -0.01, "weight_kept_percent": 83, "on_the_dopant_percent": 1.5, "split_in_the_minority_spin_between": [{"shift_eV": -0.048, "weight_percent": 82}, {"shift_eV": 0.233, "weight_percent": 14}], "minority_spin_over_majority_eV": -0.076}, "valence_edge": {"shift_eV": -0.008, "weight_kept_percent": 93, "on_the_dopant_percent": 0.4, "split_in_the_majority_spin_between": [{"shift_eV": -0.028, "weight_percent": 58}, {"shift_eV": 0.039, "weight_percent": 36}], "minority_spin_over_majority_eV": -0.012}, "gap_between_the_cell's_filled_and_empty_bands_at_the_k_points_run_eV": 0.67, "next_valleys": [{"band": "conduction", "at": "0.33 of the way from Γ to Z", "from_the_edge_when_undoped_eV": 0.254, "change_eV": 0.026}], "notes": ["The cell's own gap is narrower than that between these edges, since other states lie between them."]}, "LAK, a meta-GGA made for gaps and bonding": {"k_mesh": "2×2×2, shifted off Γ", "spin": "It was started with a moment, and the array's moments are all parallel. An edge's level is the two spins' mean.", "outcome": "It gives no free carriers.", "moment_bohr_magnetons": {"cell": 1.0, "in_the_dopant's_sphere": 0.06, "in_its_neighbours'": 0.26}, "undoped_gap_eV": 0.929, "gap_change_eV": -0.013, "conduction_edge": {"shift_eV": -0.017, "weight_kept_percent": 75, "on_the_dopant_percent": 2.1, "split_in_the_minority_spin_between": [{"shift_eV": -0.057, "weight_percent": 75}, {"shift_eV": 0.168, "weight_percent": 20}], "minority_spin_over_majority_eV": -0.078}, "valence_edge": {"shift_eV": -0.004, "weight_kept_percent": 92, "on_the_dopant_percent": 0.5, "split_in_the_majority_spin_between": [{"shift_eV": -0.023, "weight_percent": 61}, {"shift_eV": 0.048, "weight_percent": 31}], "minority_spin_over_majority_eV": -0.011}, "gap_between_the_cell's_filled_and_empty_bands_at_the_k_points_run_eV": 0.824, "next_valleys": [{"band": "conduction", "at": "0.33 of the way from Γ to Z", "from_the_edge_when_undoped_eV": 0.156, "change_eV": null}], "notes": ["The cell's own gap is narrower than that between these edges, since other states lie between them."]}, "no_result": {"HSE06": "It wasn't run in this cell."}, "agreement": "The methods agree on the number of free carriers. At the undoped lattice the gap changes by no more than 0.01 eV in r²SCAN and TASK, and narrows in LAK."}, "run_times": ["PBEsol relaxation of a doped cell in VASP, 6 runs (64 atoms): 311 to 760 s each on 8 vCPUs (AMD EPYC, Intel Xeon).", "r²SCAN relaxation of a doped cell in VASP, 6 runs (64 to 256 atoms): 810 to 15,659 s each on 32 vCPUs (AMD EPYC).", "r²SCAN bands of the doped cell in VASP (256 atoms): 22,017 s on 32 vCPUs (AMD EPYC).", "r²SCAN bands of the undoped cell in VASP (256 atoms): 5,956 s on 32 vCPUs (AMD EPYC).", "TASK bands of the doped cell in VASP (256 atoms): 16,289 s on 32 vCPUs (Intel Xeon).", "TASK bands of the undoped cell in VASP (256 atoms): 5,710 s on 32 vCPUs (AMD EPYC).", "LAK bands of the doped cell in VASP (256 atoms): 17,955 s on 32 vCPUs (AMD EPYC).", "LAK bands of the undoped cell in VASP (256 atoms): 7,776 s on 32 vCPUs (Intel Xeon).", "r²SCAN stress of the doped cell in VASP (256 atoms): 27,575 s on 32 vCPUs (Intel Xeon).", "r²SCAN stress of the undoped cell in VASP (256 atoms): 5,042 s on 32 vCPUs (AMD EPYC)."]}